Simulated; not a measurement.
{"formula": "BaFe2Se4", "space_group": "I4/m", "property": "phonon spectrum", "method": {"name": "harmonic phonons by finite displacements in r²SCAN", "program": "Our DFT code for the forces and phonopy 4.13 for the interpolation, with our own scripts for the force constants and sums", "known_error": "In our tests of r²SCAN, 11 of 136 crystals with a measured structure had an imaginary mode, and in 7 crystals whose lowest mode was at 20i to 73i cm⁻¹, VASP's lay within 9 cm⁻¹ of it."}, "notes": ["The force constants are from frozen waves at 4 distinct wavevectors, on a superlattice that is at least 11 Å across.", "The LO–TO splitting is from Born charges and ε∞ found by perturbation theory in our DFT code with PBEsol+U, on the crystal as relaxed in PBEsol+U, with a U of 3.5 eV on Fe, so the longitudinal modes and the highest frequency are less sure than the rest.", "The zone's boundary is listed only where a wave doubles the cell.", "The dispersion's lines are in the reciprocal axes of the conventional cell, and run from Γ up to the wave that doubles the primitive cell. A point with * is interpolated, which is least sure for the lowest branches, and can make a real mode imaginary. At ζ = 0 the longitudinal modes have their shift for that direction.", "A negative frequency is an imaginary one.", "Wavevectors q are in the reciprocal axes of the conventional cell. After ≡ comes the shortest equivalent one.", "The remaining notes are on the crystal's structure and ground state.", "A real form can lie above another if it is made at high pressure or temperature. DFT can also misrank two forms, as r²SCAN puts rutile above anatase, and hcp Co above bcc.", "r²SCAN can choose the wrong magnetic order, or give one to a crystal that really has none."], "caution": "Some of these results are doubtful; see the notes after them.", "structure": {"cell": {"a": 8.091, "c": 5.58}, "sites": [["Ba", "2a", 0, 0, 0], ["Fe", "4d", 0, 0.5, 0.25], ["Se", "8h", 0.1987, 0.3761, 0]], "relaxed_in": "r²SCAN", "starting_structure": "a calculated one from the Materials Project"}, "values": {"has_imaginary_modes": true, "most_imaginary_frequency_cm-1": -26, "most_imaginary_at": "Γ", "highest_frequency_cm-1": 311, "optical_frequencies_at_gamma_cm-1": [-26, 61, 61, 76, 95, 95, 108, 111, 111, 157, 161, 217, 233, 233, 247, 289, 289, 310], "frequencies_at_zone_boundary_cm-1": {"q = (1/2, 1/2, 0)": [-25, 33, 39, 39, 61, 73, 84, 91, 95, 102, 110, 113, 156, 167, 213, 232, 234, 249, 292, 300, 311], "q = (0, 0, 1) ≡ (1, 0, 0)": [-25, 44, 44, 57, 68, 73, 73, 85, 85, 107, 107, 114, 156, 172, 210, 233, 233, 251, 299, 299, 311], "q = (1/2, 0, 1/2)": [6, 25, 49, 55, 64, 69, 77, 96, 98, 105, 107, 117, 121, 194, 194, 244, 244, 280, 282, 291, 291]}, "dispersion_cm-1": {"(ζ, 0, 0)": {"ζ = 0": [-26, 0, 0, 0, 61, 76, 78, 95, 95, 108, 111, 113, 157, 161, 217, 233, 233, 247, 289, 295, 310], "ζ = 1/4*": [-24, 17, 19, 29, 60, 69, 83, 93, 94, 107, 111, 113, 157, 162, 216, 233, 233, 247, 291, 296, 310], "ζ = 1/2*": [-24, 34, 36, 50, 55, 69, 82, 90, 92, 105, 109, 115, 156, 166, 213, 233, 233, 249, 295, 297, 311], "ζ = 3/4*": [-25, 41, 47, 51, 66, 71, 76, 86, 87, 105, 107, 115, 155, 170, 211, 233, 233, 250, 298, 299, 311], "ζ = 1": [-25, 44, 44, 57, 68, 73, 73, 85, 85, 107, 107, 114, 156, 172, 210, 233, 233, 251, 299, 299, 311]}, "(ζ, ζ, 0)": {"ζ = 0": [-26, 0, 0, 0, 61, 76, 78, 95, 95, 108, 111, 113, 157, 161, 217, 233, 233, 247, 289, 295, 310], "ζ = 1/8*": [-25, 8, 11, 24, 59, 71, 83, 94, 95, 108, 111, 113, 157, 161, 216, 233, 233, 247, 290, 296, 310], "ζ = 1/4*": [-24, 16, 24, 45, 54, 68, 87, 90, 95, 106, 111, 113, 156, 164, 215, 233, 234, 248, 291, 297, 310], "ζ = 3/8*": [-24, 25, 35, 46, 58, 69, 86, 91, 95, 103, 111, 113, 156, 166, 214, 232, 234, 248, 292, 299, 311], "ζ = 1/2": [-25, 33, 39, 39, 61, 73, 84, 91, 95, 102, 110, 113, 156, 167, 213, 232, 234, 249, 292, 300, 311]}, "(0, 0, ζ)": {"ζ = 0": [0, 0, 0, 27, 61, 61, 76, 95, 95, 108, 111, 111, 157, 161, 217, 233, 233, 258, 289, 289, 310], "ζ = 1/4*": [20, 20, 22, 58, 61, 61, 82, 82, 85, 103, 118, 118, 130, 182, 209, 238, 238, 266, 289, 289, 301], "ζ = 1/2*": [15, 23, 23, 64, 64, 77, 77, 90, 96, 100, 111, 119, 119, 193, 197, 244, 244, 280, 284, 290, 290], "ζ = 3/4*": [-16, 32, 32, 67, 67, 71, 76, 87, 87, 110, 111, 111, 143, 179, 206, 239, 239, 259, 296, 296, 303], "ζ = 1": [-25, 44, 44, 57, 68, 73, 73, 85, 85, 107, 107, 114, 156, 172, 210, 233, 233, 251, 299, 299, 311]}}, "density_of_states": {"bin_width_cm-1": 20, "percent_of_modes": [2, 6, 8, 12, 12, 14, 3, 2, 2, 3, 4, 6, 6, 2, 12, 3], "percent_imaginary": 3.4}, "mean_frequency_cm-1": null, "zero_point_energy_meV_per_atom": null, "vibrational_entropy_J_per_K_mol_atoms": null, "isochoric_heat_capacity_J_per_K_mol_atoms": null}, "ground_state": {"method": "r²SCAN", "program": "our DFT code", "energy_above_hull_meV_per_atom": 14, "magnetic_order": "antiferromagnetic"}, "notes_on_the_results": {"notes": ["There are imaginary modes at 3 of the 4 wavevectors that were calculated. The lowest calculated mode is 26i cm⁻¹ at Γ. It has 76% of its kinetic energy on Ba and 18% on Se, and moves the atoms mostly along c. Ba moves furthest. So the crystal would distort at 0 K, unless zero-point motion prevents it. Heat can make such a structure stable, which harmonic phonons can't show.", "The optical frequencies at Γ are without the shift of the longitudinal modes, which takes none above the highest.", "The sums over the modes don't count as values, since they need every mode to be real. With every imaginary mode, which is 3.4% of all, taken as a real one of the same size, the sums over the zone give a mean frequency of 143 cm⁻¹, a zero-point energy of 26.7 meV per atom, and at 298 K an entropy of 41.8 and a heat capacity of 23.6 J/(K·mol of atoms). The lowest gap in the spectrum runs from 217 to 232 cm⁻¹.", "The forces are those of its calculated antiferromagnetic order at 0 K.", "The remaining notes are on the crystal's structure and ground state.", "The crystal lies 14 meV per atom above another structure of this formula, one from our own calculations in space group Cccm.", "Without a U, the gap in r²SCAN of a compound with moments on an open d shell can be several times too narrow."]}, "run_times": {"this_property": ["Our DFT code, r²SCAN single point, 9 runs (7 atoms, 128 k-points, spin-polarised): 40 to 65 s each on 4 vCPUs (AMD EPYC), summing to 6.9 min.", "Our DFT code, r²SCAN single point, 23 runs (14 atoms, 64 k-points, spin-polarised): 24 to 49 s each on 16 vCPUs (AMD EPYC), summing to 12 min.", "Our DFT code, PBEsol+U single point, 2 runs (7 atoms, spin-polarised): 9 s (45 k-points) and 20 s (256 k-points) on 4 vCPUs (AMD EPYC).", "Our DFT code, PBEsol+U relaxation (7 atoms, 45 k-points, spin-polarised, 6 steps): 14 s on 4 vCPUs (AMD EPYC).", "Our DFT code, PBEsol+U single point with band energies, 2 runs (7 atoms, 256 k-points, spin-polarised): 33 s (bands at 29 k-points) and 53 s (bands at 107 k-points) on 4 vCPUs (AMD EPYC).", "Our DFT code, PBEsol+U DFPT permittivity and Born charges with their ground state (7 atoms, 160 k-points, 640-point k-mesh for the field's response in a reduced basis, 1,024-point k-mesh for the sum of the electric susceptibility, spin-polarised): 4.3 min on 16 vCPUs (AMD EPYC).", "phonopy, phonon spectrum and thermal properties from given force constants (7 atoms): 2 s on 4 vCPUs (AMD EPYC).", "phonopy, phonon density of states from given force constants (7 atoms): 2 s on 4 vCPUs (AMD EPYC).", "phonopy, phonon dispersion from given force constants (7 atoms): 2 s on 4 vCPUs (AMD EPYC).", "Together these used 4.9 vCPU-hours."]}}